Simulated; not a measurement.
{"formula": "TlP5", "space_group": "Pmc2_1", "property": "electric field gradients and quadrupole couplings", "method": {"name": "r²SCAN", "program": "dft", "known_error": "In our tests on 74 crystals, 83 quadrupole couplings of various elements lay typically 10% from the measured ones, and within 25% four times in five, though small ones can be far off."}, "notes": ["The gradients are for atoms at rest. Vzz is the tensor's principal value of largest size. A site's number counts its element's sites in the structure's order.", "Spin–orbit coupling is left out, which can move the gradients at and beside Tl. In our tests it moved some heavy elements' by next to nothing, and Bi's in Bi₂Se₃ by over half.", "We haven't compared a gradient at Tl1 and Tl2 with measurement, so the known error doesn't cover it.", "The remaining notes are on the crystal's structure and ground state.", "The gap in r²SCAN is typically 20 to 30% too narrow, by our tests."], "caution": "Some of these results are doubtful; see the notes after them.", "values": {"sites": {"Tl1": {"Vzz_1e21_V_per_m2": -10.4, "asymmetry": 0.41}, "Tl2": {"Vzz_1e21_V_per_m2": -13.4, "asymmetry": 0.1}, "P1": {"Vzz_1e21_V_per_m2": -9.18, "asymmetry": 0.13, "Vzz_axis": "at 52° to its shortest bond (to P)"}, "P2": {"Vzz_1e21_V_per_m2": 9.87, "asymmetry": 0.89, "Vzz_axis": "at 45° to its shortest bond (to P)"}, "P3": {"Vzz_1e21_V_per_m2": -9.01, "asymmetry": 0.06, "Vzz_axis": "at 52° to its shortest bond (to P)"}, "P4": {"Vzz_1e21_V_per_m2": -10.2, "asymmetry": 0.81, "Vzz_axis": "along a"}, "P5": {"Vzz_1e21_V_per_m2": -7.43, "asymmetry": 0.17, "Vzz_axis": "at 51° to its shortest bond (to P)"}, "P6": {"Vzz_1e21_V_per_m2": -7.78, "asymmetry": 0.08, "Vzz_axis": "at 60° to its shortest bond (to P)"}, "P7": {"Vzz_1e21_V_per_m2": -8.37, "asymmetry": 0.3, "Vzz_axis": "at 58° to its shortest bond (to P)"}, "P8": {"Vzz_1e21_V_per_m2": -8.35, "asymmetry": 0.34, "Vzz_axis": "at 59° to its shortest bond (to P)"}}}, "structure": {"cell": {"a": 6.507, "b": 7.106, "c": 12.334}, "sites": [["Tl", "2a", 0, 0.0247, 0], ["Tl", "2b", 0.5, 0.2223, 0.3412], ["P", "2a", 0, 0.3483, 0.8313], ["P", "2a", 0, 0.3521, 0.2992], ["P", "2a", 0, 0.3877, 0.1266], ["P", "2b", 0.5, 0.1805, 0.9817], ["P", "2b", 0.5, 0.352, 0.834], ["P", "2b", 0.5, 0.3851, 0.1125], ["P", "4c", 0.2499, 0.2248, 0.7329], ["P", "4c", 0.2466, 0.4107, 0.5833]], "relaxed_in": "r²SCAN", "starting_structure": "a measured one from the Crystallography Open Database"}, "ground_state": {"method": "r²SCAN", "program": "dft", "energy_above_hull_meV_per_atom": 0, "magnetic_order": "none"}, "notes_on_the_results": {"notes": ["By Löwdin's projections, P1's p orbital along the axis of Vzz holds 1.36 electrons, and the two across it 0.98 each on average; P2's p orbital along the axis of Vzz holds 0.87 electrons, and the two across it 1.32 each on average; P4's p orbital along the axis of Vzz holds 1.49 electrons, and the two across it 1.01 each on average. These counts move charge from anions to cations, so they compare only between sites with like neighbours, and to about 0.03 electron. In our tests such counts followed large changes of a gradient, but not always those of about 10%.", "Where the asymmetry is near 1, Vzz's sign and axis say little.", "The remaining notes are on the crystal's structure and ground state.", "Its volume ends 5% larger than in the measured structure from which it began, which is beyond the usual error."]}, "run_times": {"this_property": ["r²SCAN single point with electric field gradients (24 atoms, 72 k-points): 11 s on 16 vCPUs (AMD EPYC).", "r²SCAN single point (24 atoms, 72 k-points): 20 s on 16 vCPUs (AMD EPYC).", "Together these used 8.3 vCPU-minutes."]}}